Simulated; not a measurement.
{"formula": "Na2Co(PO4)F", "space_group": "Pbcn", "property": "altermagnetism and spin splitting", "method": {"name": "r²SCAN+U (U = 2.3 eV on Co)", "program": "dft", "known_error": "Its classing of a given order agreed with a second analysis for all 137 antiferromagnets in our tests, so it is as sure as the calculated order and structure."}, "notes": ["These values belong to the calculated collinear order, which may well not be the real one, and another order would have others.", "The remaining notes are on the crystal's structure and ground state.", "In our tests on oxides, the gap in r²SCAN with a U missed measured ones by 0.5 eV on average, and was about as often too wide as too narrow.", "r²SCAN+U can choose the wrong magnetic order, or give one to a crystal that really has none."], "caution": "Some of these results are doubtful; see the notes after them.", "structure": {"cell": {"a": 5.213, "b": 13.775, "c": 11.662}, "sites": [["Na", "8d", 0.2361, 0.2442, 0.1718], ["Na", "8d", 0.244, 0.3762, 0.9156], ["Co", "8d", 0.22, 0.4886, 0.673], ["P", "8d", 0.2052, 0.1187, 0.9118], ["O", "8d", 0.0891, 0.1052, 0.6055], ["O", "8d", 0.1572, 0.4649, 0.3468], ["O", "8d", 0.2089, 0.2829, 0.3667], ["O", "8d", 0.232, 0.3891, 0.5409], ["F", "4c", 0, 0.0965, 0.25], ["F", "4c", 0, 0.6265, 0.25]], "relaxed_in": "r²SCAN+U (U = 2.3 eV on Co)", "starting_structure": "a measured one from the Crystallography Open Database"}, "values": {"is_altermagnet": false, "largest_spin_moment_within_a_sphere_μB": 2.63, "best_other_order_less_best_altermagnet_meV_per_magnetic_atom": -0.2}, "ground_state": {"method": "r²SCAN+U", "program": "dft", "energy_above_hull_meV_per_atom": 0, "magnetic_order": "antiferromagnetic", "kind_of_order_is_decided_in_this_method": false}, "notes_on_the_results": {"notes": ["In the calculated order, spins are parallel out to 3.43 Å, and opposed in all of the Co–Co pairs at 4.65 Å and in all at 4.99 Å. The real crystal's pattern can be another.", "It isn't an altermagnet, since an inversion takes one spin's atoms to the other's, which makes the two spins' bands the same at every k-point. Of the orders that were searched, the best altermagnet lies within 0.5 meV per Co of it, which is too close to rank. That compares the best order of each sort on the structure and k-points of the search's rougher runs, and so leaves out what each gains by relaxing.", "The remaining notes are on the crystal's structure and ground state.", "The magnetic order is undecided, since the lowest states are too close to rank with confidence.", "The gap depends on the order: in r²SCAN+U and on the same k-points, another state, with a net moment of 1.5 μB per formula unit, has a gap that is 0.07 eV narrower."]}}